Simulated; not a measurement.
{"formula": "Co2HfGa", "space_group": "Fm-3m", "property": "Bader charges", "method": {"name": "r²SCAN, with Bader's analysis of the density", "program": "our DFT code", "known_error": "In our tests on over 100 crystals, our DFT code's and VASP's mean charges of an element differed by 0.01 e in the median, and by about 0.3 e at most, in perchlorates, where our DFT code's match a calculation with all the electrons."}, "notes": ["A Bader charge is not an oxidation state: in a salt it's usually smaller, and in an alloy it also counts how the atoms share the space.", "Our own script averages the atoms' charges, and gives any maximum of the density on a bond between two like atoms of a non-metal or metalloid to those atoms.", "Electrons between the atoms, as in an electride, count as an atom's unless the density has a maximum there.", "The values leave out spin–orbit coupling.", "The remaining notes are on the crystal's structure and ground state.", "r²SCAN can give a metal moments that are too large, or that the real one lacks, and can choose the wrong order."], "caution": "The crystal's structure or ground state is in some doubt; see the notes after the results.", "values": {"mean_charges_e": {"Co": -0.69, "Hf": 1.46, "Ga": -0.08}, "mean_basin_volumes_Å3": {"Co": 14.0, "Hf": 12.7, "Ga": 13.8}}, "structure": {"cell": {"a": 6.02}, "sites": [["Co", "8c", 0.25, 0.25, 0.25], ["Hf", "4a", 0, 0, 0], ["Ga", "4b", 0.5, 0.5, 0.5]], "relaxed_in": "r²SCAN", "starting_structure": "a calculated one from the Materials Project"}, "ground_state": {"method": "r²SCAN", "program": "our DFT code", "energy_above_hull_meV_per_atom": 0, "magnetic_order": "antiferromagnetic"}, "notes_on_the_results": {"notes": ["The remaining notes are on the crystal's structure and ground state.", "In its magnetic order, a distortion strains the crystal by up to 2.4%, which is averaged out in the structure that is given."]}, "run_times": {"this_property": ["Our DFT code, r²SCAN single point with Bader charges (8 atoms, 768 k-points, spin-polarised): 68 s on 4 vCPUs (AMD EPYC)."]}}